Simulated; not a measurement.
{"film": "amorphous In–Sn oxide (In:Sn = 1:1)", "defect": "one added H", "series": "Added H atoms in amorphous In–Sn oxide (In:Sn = 1:1), from site to site", "method": "Plane-wave PAW DFT in our DFT code, at the one k-point (¼, ¼, ¼) and at the film's own fixed lattice. r²SCAN found the structures, with the middle of a smooth cutoff at 330 eV in the searches and then at 540 eV. HSE06, DD-PBE0 and HISS are single points at those structures, at 510 eV. DD-PBE0 has 1/ε∞ = 0.252 of exact exchange, by the film's calculated ε∞, and HISS is a double range-separated hybrid. An even number of electrons was relaxed without spin, and then tested for a lower magnetic state in r²SCAN, but in the hybrids only at saddles with a narrow gap. \"HSE06, relaxed\" is no single point, but has each structure converged again in HSE06. At each charge DFT relaxed starting structures about the site, and for a full shell that stayed there a learned potential proposed more. The lowest form at the site was taken, which needn't be the lowest in the cell. Where hops were searched, it then settled, step by step, into any lower minimum that it reaches with its electrons kept, either over less than 0.2 eV or, if that minimum is no hop away, by a way no higher than its lowest hop. Values are for the settled form unless they say otherwise. H was searched throughout one sphere, of radius 3.5 Å about an O, so its forms lie at different places. At +1 it's a hydroxyl. At −1 it was searched as H⁻ on metal, and separately as a hydroxyl beside two electrons that metals trap within 4.2 Å of the H, and a level takes the lower of those in each method unless it says otherwise. That second search mostly began by drawing two metals together as the O between them made way, or by making room for a lone pair on any Sn, Sb or Ge. It had no learned potential, hops or settling, so how fast its form arises is unknown, and charge 0 wasn't started from it. A hop moves an O or H by over 1.5 Å to another site, or changes what an H is bonded to. It keeps any trapped electrons at every minimum and saddle on its way, and in r²SCAN has a barrier back of at least 0.15 eV. Its barrier is r²SCAN's highest saddle over the start, with no zero-point energy or correction for images. Where it has several, those within 0.1 eV of that one were tested too, and some lower ones, as where its prefactor is large. Its rate adds the waiting time over any of them that lengthens the wait by a quarter or more in some method. An untested one may still be the slowest. A rate is along that one way, and counts no time in any minimum but the start. A hop's end may fall further. A single hop may be undone, so these aren't the activation energies of diffusion. Climbing-image nudged elastic bands (NEBs) ran towards the likeliest neighbouring minima. A saddle was sought at each hump, and any that converged was relaxed down both sides, until saddles, or NEBs with no hump, joined the two ends, or a few rounds had run. The lowest hops found are given, with each sort of end in turn. Rates are from harmonic transition-state theory with quantum modes and no thermal expansion, times Skodje and Truhlar's tunnelling factor for a parabolic barrier. A prefactor is one saddle's rate divided by exp(−barrier/kT), so it includes the zero-point energy, which the barrier leaves out. Every method's rate has r²SCAN's prefactor, in which any other mode within 15 cm⁻¹ of zero counts as 15. The modes are the whole cell's, at the lower cutoff. Structures and charges are r²SCAN's. A metal counts as bonded to O and to H within 2.65 and 2.45 Å for In and 2.6 and 2.35 Å for Sn. A bond to O is broken or made if it passes that by 0.15 Å on both sides. Coordinates are in Å from the O, the vacant site, the H or the middle of two H.", "film's_making": "The film is modelled by 6 cubic and periodic cells of 154 atoms, with no surface and no hydrogen of their own. They're fully oxidised (In at +3, Sn at +4), so no cation dopes them, and they have no carriers. A learned potential cooled each from a melt, at 30 K/ps from 1,900 to 700 K, at no pressure. Its cations began mixed at random, and cells so small can't show whether they would separate. 1 more of this film's cells was dropped for beginning to crystallise. r²SCAN relaxed the cells to zero pressure, though a cube keeps a shear stress, mostly of 1 to 2 GPa, and aged them: it put a vacancy (neutral, and +2) or a proton at each O, or a hydride beside each metal atom, relaxed, undid that and relaxed again, and kept forms that were over 0.04 eV lower with no O–O or metal–metal bond. A wider search can still find lower ones. A sputtered or ALD film isn't made so, and its structure may differ.", "known_errors": "A random sample of defects was repeated, across some tens of amorphous oxides of In or Sn with various other cations. At the same structures, 55 r²SCAN barriers differed in VASP by 0.04 eV (root mean square; 5% of their mean). Against the RPA at the same structures, 227 barriers differed by 14% of their mean in r²SCAN, 8% in HSE06, 7% in DD-PBE0 and 18% in HISS (root mean squares). On average r²SCAN's were 7% lower, and HISS's 7% higher. The following tests are of the same methods in amorphous In–Ga–Zn oxides, and not in this film. At 34 sites r²SCAN's search was repeated with twice the effort and another seed. Of their 50 lowest barriers, 37 stayed within 0.05 eV. The rest moved by a median of 24%, and three several-fold, mostly as the defect began in another form. At the full cutoff and with opposite finite differences, 12 hops' r²SCAN prefactors moved by 0.08 of a decade (root mean square; 20%), but the harmonic approximation itself wasn't tested. Converged again in cells eight times as large, in r²SCAN at the lower cutoff, 61 barriers moved by 0.10 eV (root mean square; 12% of their mean), and most where the defect rearranges the film widely. Nine more had saddles whose filled level lay over r²SCAN's conduction edge or within 0.3 eV of it, and at least four of those ionised. Even with their electrons kept at the defect, the nine fell by 25% on average (17% in HSE06 at those structures), and two by over 75%. ", "lab_check": "Nothing that this method gives for defects in this film has been checked against measurements. Against six measured amorphous oxides with Sn or Mg, HSE06's gaps were on average 31% too narrow, and HISS's and DD-PBE0's 12 and 15% off (root mean squares). What follows is of the same method in oxides of In, Ga and Zn alone. We found no measurement of single hops in a film, or of H⁻'s, so only H⁺'s long-range diffusion was tested. For H⁺ in crystalline In₂O₃, HSE06's diffusivity at 450 °C was 6 times the measured one, within our bar of 30 times, but its activation energy was 44% (0.21 eV) too high, which misses our bar of 25%. In amorphous InGaZnO₄, HSE06's diffusivity (a geometric mean of eight cells) was off from four measured ones by a factor of 12 (from the logarithms' root mean square), within the bar of 30, being about 12 times too low at 100 °C and 19 times too high at 400. Its activation energy was 54% (0.44 eV) over the slope through those four, which misses the bar of 25%, and the other methods' were 46 to 68% over. The search was widened after the first comparison, in which HSE06 had a factor of 14 and 61%. The four are from one study, by way of a later paper's figure, of films rich in H whose ratio we took to be 1:1:1, and don't lie on one line: deuterium's slope up to 200 °C is 0.89 eV, and H's from 300 °C is 1.29. In crystalline ZnO, where we set no bar as measured slopes disagree, HSE06's diffusivity at 300 °C was about 85 times two measured ones, which traps may lower. Models of films' anneals and transistors' drift that were built on like calculations have missed their tests against measurements.", "cell": {"atoms": "In28 Sn28 O98", "side_Å": 12.59, "film's_density_g/cm³": 6.7}, "site": "cell 5, site 84, an O that was chosen at random, apart from its cell's others", "charges": [{"charge": "+1", "start": {"hydrogen_is": "a hydroxyl", "hydrogen": [{"nearest_O_Å": 0.993, "next_O_Å": 1.77, "between_those_O_Å": 2.76, "nearest_O's_metals": "Sn at 2.04 Å (5 O), In at 2.18 Å (5 O), In at 2.24 Å (6 O)", "Bader_charge_e": 0.64}]}, "search": "17 relaxations at neighbouring places, 14 NEBs and 17 saddles", "hops": [{"hop": "the proton moves to another O", "saddles_on_the_way": 1, "H_moves_Å": [1.48], "film's_change": {"furthest_move": "O by 0.36 Å", "bonds_broken": "1 In–O"}, "saddle": {"its_unstable_mode_moves_most": "H", "hydrogen": [{"nearest_O_Å": 1.165, "next_O_Å": 1.25, "between_those_O_Å": 2.37, "nearest_O's_metals": "Sn at 2.02 Å (5 O), In at 2.10 Å (5 O), In at 2.21 Å (6 O)", "Bader_charge_e": 0.64}], "atoms_within_3.5_Å_of_the_moving_H_xyz": "H 0.00 0.00 0.00; O 1.03 -0.51 -0.17; O -1.23 0.07 0.22; In -0.09 -2.23 0.62; O 0.04 2.25 -0.69; O 0.91 1.51 1.95; Sn -1.82 1.39 -1.33; In 2.26 0.03 1.45; Sn 1.44 -1.24 -2.01; O -0.43 -2.28 -1.51; O 0.77 -1.27 2.46; O 0.86 0.43 -2.87; Sn -2.63 0.52 1.68; O -2.03 -0.09 -2.64", "imaginary_wavenumber_cm⁻¹": 687}, "end": {"hydrogen_is": "a hydroxyl", "hydrogen": [{"nearest_O_Å": 0.985, "next_O_Å": 1.94, "between_those_O_Å": 2.85, "nearest_O's_metals": "Sn at 2.11 Å (6 O), Sn at 2.21 Å (6 O), In at 2.58 Å (6 O)", "Bader_charge_e": 0.63}]}, "end_over_the_start_eV": {"r²SCAN": 0.02, "HSE06": -0.08, "DD-PBE0": -0.08, "HISS": -0.19, "HSE06, relaxed": -0.1}, "barrier_eV": {"r²SCAN": 0.28, "HSE06": 0.24, "DD-PBE0": 0.25, "HISS": 0.25, "HSE06, relaxed": 0.23}, "barrier's_range_across_methods": {"eV": 0.05, "percent_of_their_mean": 20}, "zero-point_change_eV": -0.11, "rates": {"100 °C": {"prefactor_THz": 130.0, "log10_of_the_rate_per_second": {"r²SCAN": 10.3, "HSE06": 10.8, "DD-PBE0": 10.7, "HISS": 10.7, "HSE06, relaxed": 11.0}, "range_in_decades": 0.7, "H's_rate_over_D's": 3.8}, "250 °C": {"prefactor_THz": 45.0, "log10_of_the_rate_per_second": {"r²SCAN": 10.9, "HSE06": 11.3, "DD-PBE0": 11.3, "HISS": 11.3, "HSE06, relaxed": 11.4}, "range_in_decades": 0.5, "H's_rate_over_D's": 2.6}, "400 °C": {"prefactor_THz": 27.0, "log10_of_the_rate_per_second": {"r²SCAN": 11.3, "HSE06": 11.6, "DD-PBE0": 11.6, "HISS": 11.6, "HSE06, relaxed": 11.7}, "range_in_decades": 0.4, "H's_rate_over_D's": 2.1}}}, {"hop": "the proton moves to another O", "saddles_on_the_way": 1, "H_moves_Å": [3.03], "film's_change": {"furthest_move": "Sn by 0.67 Å", "move_over_0.5_Å": "1 Sn, 3 O and 1 In", "bonds_broken": "1 Sn–O", "bonds_made": "1 In–O and 1 Sn–O"}, "saddle": {"its_unstable_mode_moves_most": "H", "hydrogen": [{"nearest_O_Å": 0.992, "next_O_Å": 1.74, "between_those_O_Å": 2.58, "nearest_O's_metals": "Sn at 2.04 Å (5 O), In at 2.10 Å (5 O), In at 2.60 Å (6 O)", "Bader_charge_e": 0.61}], "atoms_within_3.5_Å_of_the_moving_H_xyz": "H 0.00 0.00 0.00; O 0.94 0.19 0.26; O -1.04 -1.37 -0.30; In -0.69 -1.21 1.73; O -1.52 0.94 1.38; Sn 1.67 0.08 -1.64; O 0.57 1.63 -1.93; In 1.69 0.93 2.07; O 1.06 -2.41 1.21; O -2.33 0.91 -1.56; O 1.35 -1.85 -1.93; Sn -2.01 2.32 -0.18; O -0.19 3.18 0.39; In -2.98 -0.97 -0.88; In 0.24 -3.18 -0.69; O 0.41 -0.28 3.42", "imaginary_wavenumber_cm⁻¹": 267}, "end": {"hydrogen_is": "a hydroxyl", "hydrogen": [{"nearest_O_Å": 0.967, "next_O_Å": 2.19, "between_those_O_Å": 2.76, "nearest_O's_metals": "In at 2.14 Å (5 O), In at 2.17 Å (6 O), In at 2.39 Å (6 O)", "Bader_charge_e": 0.56}]}, "end_over_the_start_eV": {"r²SCAN": 0.05, "HSE06": 0.01, "DD-PBE0": 0.01, "HISS": -0.04, "HSE06, relaxed": 0.0}, "barrier_eV": {"r²SCAN": 0.84, "HSE06": 0.78, "DD-PBE0": 0.78, "HISS": 0.74, "HSE06, relaxed": 0.76}, "barrier's_range_across_methods": {"eV": 0.1, "percent_of_their_mean": 13}, "zero-point_change_eV": -0.02, "rates": {"100 °C": {"prefactor_THz": 16.0, "log10_of_the_rate_per_second": {"r²SCAN": 1.8, "HSE06": 2.7, "DD-PBE0": 2.6, "HISS": 3.2, "HSE06, relaxed": 2.9}, "range_in_decades": 1.4, "H's_rate_over_D's": 1.4}, "250 °C": {"prefactor_THz": 16.0, "log10_of_the_rate_per_second": {"r²SCAN": 5.1, "HSE06": 5.7, "DD-PBE0": 5.7, "HISS": 6.1, "HSE06, relaxed": 5.9}, "range_in_decades": 1.0, "H's_rate_over_D's": 1.3}, "400 °C": {"prefactor_THz": 16.0, "log10_of_the_rate_per_second": {"r²SCAN": 6.9, "HSE06": 7.4, "DD-PBE0": 7.3, "HISS": 7.7, "HSE06, relaxed": 7.5}, "range_in_decades": 0.8, "H's_rate_over_D's": 1.3}}}, {"hop": "the proton moves to another O", "saddles_on_the_way": 1, "H_moves_Å": [2.35], "film's_change": {"furthest_move": "O by 0.28 Å"}, "saddle": {"its_unstable_mode_moves_most": "H", "hydrogen": [{"nearest_O_Å": 1.134, "next_O_Å": 1.3, "between_those_O_Å": 2.35, "nearest_O's_metals": "In at 2.06 Å (6 O), In at 2.17 Å (5 O), In at 2.20 Å (6 O)", "Bader_charge_e": 0.62}], "atoms_within_3.5_Å_of_the_moving_H_xyz": "H 0.00 0.00 0.00; O 0.98 0.44 0.37; O -0.96 -0.87 0.13; In -0.08 -0.38 2.12; Sn -0.96 -1.64 -1.69; O 1.13 -1.43 -1.81; In 2.35 -1.18 -0.09; O 1.23 -2.01 1.76; In 1.67 2.35 0.70; O -2.34 1.80 -0.31; O -1.55 0.03 -2.54; O -1.52 1.09 2.34; Sn -1.55 2.12 -2.07; O -0.07 3.49 0.10", "imaginary_wavenumber_cm⁻¹": 652}, "end": {"hydrogen_is": "a hydroxyl", "hydrogen": [{"nearest_O_Å": 0.97, "next_O_Å": 2.32, "between_those_O_Å": 2.78, "nearest_O's_metals": "In at 2.10 Å (6 O), In at 2.22 Å (5 O), In at 2.23 Å (5 O)", "Bader_charge_e": 0.61}]}, "end_over_the_start_eV": {"r²SCAN": 0.66, "HSE06": 0.62, "DD-PBE0": 0.62, "HISS": 0.57, "HSE06, relaxed": 0.63}, "barrier_eV": {"r²SCAN": 0.87, "HSE06": 0.91, "DD-PBE0": 0.91, "HISS": 1.0, "HSE06, relaxed": 0.91}, "barrier's_range_across_methods": {"eV": 0.14, "percent_of_their_mean": 15}, "zero-point_change_eV": -0.13, "rates": {"100 °C": {"prefactor_THz": 240.0, "log10_of_the_rate_per_second": {"r²SCAN": 2.7, "HSE06": 2.1, "DD-PBE0": 2.0, "HISS": 0.8, "HSE06, relaxed": 2.1}, "range_in_decades": 1.8, "H's_rate_over_D's": 3.3}, "250 °C": {"prefactor_THz": 85.0, "log10_of_the_rate_per_second": {"r²SCAN": 5.6, "HSE06": 5.2, "DD-PBE0": 5.1, "HISS": 4.3, "HSE06, relaxed": 5.2}, "range_in_decades": 1.3, "H's_rate_over_D's": 2.4}, "400 °C": {"prefactor_THz": 50.0, "log10_of_the_rate_per_second": {"r²SCAN": 7.2, "HSE06": 6.9, "DD-PBE0": 6.9, "HISS": 6.2, "HSE06, relaxed": 6.9}, "range_in_decades": 1.0, "H's_rate_over_D's": 2.0}}}]}, {"charge": "−1", "start": {"hydrogen_is": "H on metal", "hydrogen": [{"nearest_O_Å": 2.437, "its_metals": "Sn at 1.76 Å (5 O), In at 2.21 Å (5 O)", "Bader_charge_e": -0.39}]}, "search": "22 relaxations at neighbouring places, 13 NEBs and 20 saddles", "ionising": "It can give electrons to the conduction band, as it becomes a hydroxyl. In r²SCAN the lowest such way found has its top 0.61 eV over the start. That is only an upper bound, and has no rate, since the band lies well over its true edge at this k-point.", "hops": [{"hop": "from H on metal to a hydroxyl", "saddles_on_the_way": 1, "H_moves_Å": [2.0], "film's_change": {"furthest_move": "O by 0.61 Å", "move_over_0.5_Å": "1 O", "bonds_broken": "1 Sn–O"}, "saddle": {"its_unstable_mode_moves_most": "H", "hydrogen": [{"nearest_O_Å": 1.558, "its_metals": "Sn at 1.72 Å (4 O)", "Bader_charge_e": -0.08}], "atoms_within_3.5_Å_of_the_moving_H_xyz": "H 0.00 0.00 0.00; O 0.56 1.34 0.58; Sn -0.45 -1.66 0.08; O -1.85 1.01 -1.14; In 1.38 1.57 -1.40; O 1.39 -1.44 1.59; In -1.22 2.36 0.24; In 1.18 0.52 2.42; O 2.55 -0.22 -1.12; O -2.36 -1.73 -0.74; O -1.36 -1.95 1.92; O -2.58 0.97 1.52; O 0.67 -2.95 -0.98; O 0.24 1.13 -3.16; O -0.06 3.19 -1.31", "imaginary_wavenumber_cm⁻¹": 390}, "end": {"hydrogen_is": "a hydroxyl", "hydrogen": [{"nearest_O_Å": 0.994, "next_O_Å": 2.35, "between_those_O_Å": 2.83, "nearest_O's_metals": "In at 2.19 Å (6 O), In at 2.21 Å (5 O), In at 2.29 Å (5 O)", "Bader_charge_e": 0.47}], "trapped_electrons": {"of_the_highest_filled_level": "Sn with 4 O has 20% (and gains 0.81 e)"}}, "end_over_the_start_eV": {"r²SCAN": -0.19, "HSE06": -0.15, "DD-PBE0": -0.12, "HISS": 0.15, "HSE06, relaxed": -0.2}, "barrier_eV": {"r²SCAN": 0.42, "HSE06": 0.39, "DD-PBE0": 0.4, "HISS": 0.44, "HSE06, relaxed": 0.39}, "barrier's_range_across_methods": {"eV": 0.05, "percent_of_their_mean": 13}, "zero-point_change_eV": -0.05, "rates": {"100 °C": {"prefactor_THz": 27.0, "log10_of_the_rate_per_second": {"HSE06": 8.1, "DD-PBE0": 8.0, "HISS": 7.5, "HSE06, relaxed": 8.2}, "range_in_decades": 0.7, "H's_rate_over_D's": 1.6}, "250 °C": {"prefactor_THz": 20.0, "log10_of_the_rate_per_second": {"HSE06": 9.5, "DD-PBE0": 9.5, "HISS": 9.0, "HSE06, relaxed": 9.5}, "range_in_decades": 0.5, "H's_rate_over_D's": 1.4}, "400 °C": {"prefactor_THz": 17.0, "log10_of_the_rate_per_second": {"HSE06": 10.3, "DD-PBE0": 10.3, "HISS": 9.9, "HSE06, relaxed": 10.3}, "range_in_decades": 0.4, "H's_rate_over_D's": 1.3}}, "notes": ["At the saddle, in r²SCAN, the highest filled level lies over the conduction edge or within 0.3 eV of it, so in a larger cell the band may take its electrons.", "At the end, in r²SCAN, HSE06, HISS and relaxed HSE06, the highest filled level lies over the conduction edge or within 0.3 eV of it, so in a larger cell the band may take its electrons."]}, {"hop": "H moves among the metals", "saddles_on_the_way": 1, "H_moves_Å": [3.81], "film's_change": {"furthest_move": "O by 0.53 Å", "move_over_0.5_Å": "1 O"}, "saddle": {"its_unstable_mode_moves_most": "H", "hydrogen": [{"nearest_O_Å": 2.171, "its_metals": "In at 1.87 Å (5 O), Sn at 2.11 Å (5 O)", "Bader_charge_e": -0.37}], "atoms_within_3.5_Å_of_the_moving_H_xyz": "H 0.00 0.00 0.00; In 0.54 -0.66 -1.67; Sn -2.06 -0.11 0.47; O -0.64 -0.12 2.07; O 1.04 1.48 -1.29; O -1.35 -1.65 -0.62; In 2.30 1.20 0.29; O -1.61 1.96 0.71; O 1.76 -2.30 -1.14; In -0.42 2.93 -1.14; O -0.92 -0.27 -3.06; O 2.91 -0.28 1.64; In -0.76 1.88 2.76; O 1.31 2.35 2.13", "imaginary_wavenumber_cm⁻¹": 440}, "end": {"hydrogen_is": "H on metal", "hydrogen": [{"nearest_O_Å": 2.273, "its_metals": "In at 1.89 Å (5 O), In at 1.94 Å (5 O)", "Bader_charge_e": -0.39}]}, "end_over_the_start_eV": {"r²SCAN": 0.38, "HSE06": 0.35, "DD-PBE0": 0.36, "HISS": 0.35, "HSE06, relaxed": 0.36}, "barrier_eV": {"r²SCAN": 1.28, "HSE06": 1.24, "DD-PBE0": 1.25, "HISS": 1.3, "HSE06, relaxed": 1.23}, "barrier's_range_across_methods": {"eV": 0.06, "percent_of_their_mean": 5}, "zero-point_change_eV": -0.03, "rates": {"100 °C": {"prefactor_THz": 20.0, "log10_of_the_rate_per_second": {"HSE06": -3.5, "DD-PBE0": -3.6, "HISS": -4.2, "HSE06, relaxed": -3.4}, "range_in_decades": 0.9, "H's_rate_over_D's": 1.8}, "250 °C": {"prefactor_THz": 16.0, "log10_of_the_rate_per_second": {"HSE06": 1.2, "DD-PBE0": 1.1, "HISS": 0.7, "HSE06, relaxed": 1.3}, "range_in_decades": 0.6, "H's_rate_over_D's": 1.6}, "400 °C": {"prefactor_THz": 14.0, "log10_of_the_rate_per_second": {"HSE06": 3.9, "DD-PBE0": 3.8, "HISS": 3.4, "HSE06, relaxed": 3.9}, "range_in_decades": 0.5, "H's_rate_over_D's": 1.5}}, "notes": ["At the saddle, in r²SCAN, the highest filled level lies over the conduction edge or within 0.3 eV of it, so in a larger cell the band may take its electrons."]}]}], "note_on_the_runs": "A run of rough relaxations has up to four, with the time of all and the steps of the longest.", "run_times": ["rough r²SCAN relaxations of a search, in our DFT code, 11 runs (155 atoms): 120 to 1,539 s each on 4 vCPUs (AMD EPYC, Intel Xeon).", "rough r²SCAN bands, with their saddles and descents, in our DFT code, 27 runs (155 atoms): 456 to 9,397 s each on 4 vCPUs (AMD EPYC, Intel Xeon).", "r²SCAN saddle search and single point, in our DFT code, 6 runs (155 atoms): 249 to 900 s each on 8 vCPUs (AMD EPYC, Intel Xeon).", "single points in HSE06, DD-PBE0, HISS, with the search for lower states, in our DFT code, 8 runs (155 atoms): 565 to 878 s each on 16 vCPUs (AMD EPYC).", "HSE06 saddle search and single point, in our DFT code, 5 runs (155 atoms): 590 to 857 s each on 16 vCPUs (AMD EPYC).", "r²SCAN relaxation and single point, in our DFT code, 5 runs (155 atoms): 227 to 550 s each on 8 vCPUs (Intel Xeon).", "HSE06 relaxation and single point, in our DFT code, 5 runs (155 atoms): 325 to 1,031 s each on 16 vCPUs (AMD EPYC, Intel Xeon).", "the whole cell's rough r²SCAN force constants, by finite differences, in our DFT code, 7 runs (155 atoms): 161 to 193 s each on one H100.", "single points in HSE06, DD-PBE0, HISS, with the search for lower states, in our DFT code, 2 runs (155 atoms): 1,396 to 1,521 s each on 32 vCPUs (AMD EPYC)."]}